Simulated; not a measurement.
{"formula": "Rb2AlNp3O12", "space_group": "C2/m", "property": "Mössbauer parameters", "of": {"nucleus": "237Np"}, "method": {"name": "r²SCAN", "program": "dft", "known_error": "In our tests its isomer shifts missed 6 measured ones by 6 mm/s on average, of a range of 92."}, "notes": ["The parameters are for atoms at rest. They are calculated with harder PAW data than usual. Velocities are for the γ ray of 59.54 keV. They are calculated without the U, on the structure and in the magnetic order that r²SCAN+U gave. The coupling is eQVzz, for the ground level's tabulated quadrupole moment Q of +3886 mb (Stone, IAEA, INDC(NDS)-0833, 2021). A site's number counts its element's sites in the structure's order.", "The isomer shift is against NpAl₂, from the density at the nucleus by a straight line that is fitted to the measured shifts of 6 sites. So few sites, of which only one is in a metal, make the known error itself unsure. The one of Np(VI) was missed by 16 mm/s when it was left out of the fit. We haven't compared this nucleus's calculated couplings with measured ones.", "Spin–orbit coupling is left out, which can move the gradients at and beside Np. In our tests it moved some heavy elements' by next to nothing, and Bi's in Bi₂Se₃ by over half.", "The gradients are those of the magnetic state, whose order, uneven filling of the orbitals or slight distortion can give a site a gradient or an asymmetry that the structure's symmetry forbids.", "The remaining notes are on the crystal's structure and ground state.", "The ground state's moments on neptunium are the spins alone, without the orbital moments that spin–orbit coupling brings. The real moments on neptunium, and their order, may be quite different, or they may vanish.", "With spin–orbit coupling a gap in r²SCAN+U is usually too narrow, so it needn't be nearer the real one than the gap without.", "r²SCAN+U can choose the wrong magnetic order, or give one to a crystal that really has none.", "With a U, an order of the f orbitals can distort a crystal far more than it really does."], "caution": "The crystal's structure or ground state is in some doubt; see the notes after the results.", "structure": {"cell": {"a": 12.193, "b": 7.754, "c": 7.291, "beta": 119.87}, "sites": [["Rb", "4i", 0.3765, 0, 0.6411], ["Al", "2a", 0, 0, 0], ["Np", "2c", 0, 0, 0.5], ["Np", "4e", 0.25, 0.25, 0], ["O", "4i", 0.0531, 0, 0.2935], ["O", "4i", 0.3289, 0, 0.0614], ["O", "8j", 0.1203, 0.1755, 0.0562], ["O", "8j", 0.1302, 0.1893, 0.6664]], "relaxed_in": "r²SCAN+U (U = 1 eV on Np)", "starting_structure": "a calculated one from the Alexandria database"}, "values": {"sites": {"Np1": {"isomer_shift_mm_per_s": -83, "quadrupole_coupling_mm_per_s": null}, "Np2": {"isomer_shift_mm_per_s": -61, "quadrupole_coupling_mm_per_s": null}}, "mean_isomer_shift_mm_per_s": -68}, "ground_state": {"method": "r²SCAN+U", "program": "dft", "energy_above_hull_meV_per_atom": 58, "magnetic_order": "antiferromagnetic"}, "notes_on_the_results": {"notes": ["At Np1 the calculation gives a quadrupole coupling eQVzz of +78.77 mm/s, from Vzz = +40.3 towards a neighbouring O and η = 0.37, with Vzz in 10²¹ V/m².", "At Np2 the calculation gives a quadrupole coupling eQVzz of +72.60 mm/s, from Vzz = +37.1 towards a neighbouring O and η = 0.30, with Vzz in 10²¹ V/m².", "No quadrupole coupling is given as a value, since the f shell may be partly filled, and this calculation can't be relied on for which of its orbitals are filled.", "No hyperfine field is given, since at Np it usually comes mostly from the 5f electrons' orbital moment, which needs spin–orbit coupling.", "The remaining notes are on the crystal's structure and ground state.", "The crystal's relaxation began in space group R-3m with 18 atoms in the primitive cell, and didn't keep that symmetry.", "The electrons with a U may settle in several states, and this is the lowest that a search found in this cell."]}, "run_times": {"this_property": ["r²SCAN single point, 2 runs (18 atoms, spin-polarised): 36 s (36 k-points) and 65 s (5×5×5 k-mesh) on 16 vCPUs (Intel Xeon).", "r²SCAN single point with electric field gradients (18 atoms, 5×5×5 k-mesh, spin-polarised, 800 eV cutoff): 2.5 min on 16 vCPUs (Intel Xeon).", "Together these used 67 vCPU-minutes."]}}